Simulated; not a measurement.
{"step": "Cu(P(CH3)3)(acac)* → Cu(CH3C(O)CHC(CH2)O)(P(CH3)3)* + H*", "abbreviations": {"acac": "acetylacetonate, C5H7O2"}, "face": "θ-CuAl₂(001)", "about": "Part of a network of reactions for the thermal atomic layer deposition of CuAl2 on itself. The slab was cut from the crystal at rev-vdW-DF2's lattice (a = 6.044, c = 4.870 Å), and is 7.1 Å thick, with its lowest 55% of atoms held and Al outermost. In rev-vdW-DF2 it had the lowest surface energy of 29 endings of 9 low-index faces that aren't polar, each in its smallest cell, at chemical potentials midway between those of the film's equilibria with its two neighbouring solids. In rev-vdW-DF2's tests of this slab with Cl, CO and an adatom, a finer k-mesh than the energies' moved an energy of adsorption by up to 0.07 eV (5.8%), a wider cell (where the site was the same) by 0.02 eV (1.8%), and more held layers by 0.10 eV (8.0%), where the percentages are of those energies' mean size. The film is taken to be this form of the crystal, though it may grow in another, or be amorphous.", "method": "Plane-wave PAW DFT in our DFT code. rev-vdW-DF2 made the structures and vibrations, from starts that learned potentials proposed, and r²SCAN+rVV10, optB88-vdW and RPBE are single points on those structures. optB88-vdW is close kin to rev-vdW-DF2, so their agreement shows little, and RPBE has no dispersion, so it binds large fragments too weakly. A star marks what is adsorbed. Each fragment is alone in its cell on a clean face, where a film that grows is crowded and rough. Energies are electronic, with no zero-point energy unless they say so. The slab is Al80Cu30, with its lowest 60 atoms held, in a cell of 1.83 nm² by 27.5 Å, with a dipole correction. Its k-mesh is 2×2 shifted for structures and 3×3 for energies, which are extrapolated from a Gaussian smearing of 0.2 eV. Each energy had a search for lower electronic states. rev-vdW-DF2's also tested for a magnet, and the other methods have spin only where it found one. Wavenumbers are with the slab held still, so by the reduced mass the stretch of a bond to one of its atoms is too low, by up to about half where that atom is much the lighter. Reactants and products are each at their lowest found, and apart, from runs that aren't among those timed here. For a metal complex that any cycle doses, a whole silane, H2, O2, O3 and N2O, that is only among the forms in which it lands from the gas. Free molecules and solids were relaxed in rev-vdW-DF2 too, in cells and meshes of their own, and each method has one cutoff for them and the slab. Atoms count as bonded within 1.22 times the sum of their covalent radii plus 0.1 Å, and hollows of different stacking aren't told apart.", "search": "The learned potential PET-MAD began 18 scans and 40 guesses with the bonds half made, and refined the lowest, which it also tried at 24 other places. Another learned potential climbed from 32 copies of the lowest tops. A second search began from a low pose of Cu(P(CH3)3)(acac)* that DFT had relaxed, and DFT also tried pulling that apart. DFT tried 4 of the lowest paths, and a lower one may exist. Moves between sites and conformers are taken to be faster than the step. One calculator jumped between all these structures, which is the likely cause of any warning on its trajectory's energy.", "known_errors": ["Against 15 barriers of small molecules on Ru, Rh, Ir and NiAl, derived from measurements (three are those of functionals that match molecular beams, one of them RPBE), the mean absolute error was 0.41 eV (46% of the mean size) in rev-vdW-DF2, 0.50 (55%) in r²SCAN+rVV10, 0.35 (39%) in optB88-vdW and 0.16 (18%) in RPBE. On average rev-vdW-DF2 put the 7 from the gas 0.56 eV (77%) too low, the 5 splittings on the surface 0.29 eV (31%) too low and the 3 recombinations 0.28 eV (22%) too high. In rev-vdW-DF2, 29 differences between them of over 0.2 eV (0.87 on average) were 58% off, and 86% had the right sign. So rev-vdW-DF2 missed our pass mark (0.2 eV and 25%, with differences under 50% off and 85% right in sign). RPBE met it. Trends between faces are barely tested. No measured case had a halogen, a precursor or a large ligand, or was on Mo or a silicide.", "In all 26 whole reactions that were checked against tabulated enthalpies (of metal halides, carbonyls and RuO₄), all four methods put the way from the gaseous precursor to the film too far uphill, by a mean 1.6 to 1.9 eV a molecule (47% to 57% of the mean size). Their spread doesn't show this error, and how it's shared among the steps is unknown.", "A random 162 steps were searched again on PET-MAD alone, about three times as hard and from another seed. In rev-vdW-DF2 its top was over 0.1 eV lower (about 14% of a typical barrier) in 24, and that much higher in 11. Only 10 of the lower ones were converged saddles that lead to the products, and those were at most 0.5 eV lower.", "As a test of the program alone, VASP made r²SCAN+rVV10 single points on the same structures for 1099 steps of smaller fragments without spin. Its barriers differed from our DFT code's by a mean 0.004 eV (0.6% of their mean size), and by at most 0.03."], "outcome": "The top is a saddle that was converged on DFT's forces, with a negative curvature along its mode. DFT relaxations from its two sides gave the structures before and after it. Those could stop at 0.05 eV/Å, so either may be a shelf and no true minimum.", "top_above_the_reactants_eV": {"r²SCAN+rVV10": 1.81, "optB88-vdW": 1.79, "RPBE": 1.77}, "top_above_the_free_molecule_eV": {"r²SCAN+rVV10": -2.16, "optB88-vdW": -2.19, "RPBE": 0.01, "signs": "too near zero to tell"}, "rates": {"about": "By transition-state theory, at kT/h over the highest in free energy of the top and the two sides, with no tunnelling, diffusion or count of equivalent paths. Where two fragments meet, a constant is per site, and is to be multiplied by both coverages. The adsorbate's atoms vibrate harmonically on a rigid slab, with imaginary modes and those under 50 cm⁻¹ raised to that, which understates the entropy of what is loosely bound.", "°C": [200, 300, 400], "forward": {"rev-vdW-DF2_zero_point_change_to_the_top_eV": -0.22, "rev-vdW-DF2_prefactor_over_the_top_at_300_°C_per_s": "6.4e+12", "log10_rate_constant_per_s": {"rev-vdW-DF2": [-3.6, -0.7, 1.4], "r²SCAN+rVV10": [-4.3, -1.2, 0.9], "optB88-vdW": [-4.1, -1.1, 1.1], "RPBE": [-3.8, -0.8, 1.3], "range": [0.7, 0.5, 0.5], "range_without_RPBE": [0.7, 0.5, 0.5]}}, "from_the_gas": {"about": "Of an ideal gas that is trapped at every collision, and then either leaves or takes this step, on 15 sites a nm².", "collisions_per_site_and_s_at_10_Pa": [5200.0, 4700.0, 4400.0], "log10_chance_per_collision": {"rev-vdW-DF2": [0.0, 0.0, 0.0], "r²SCAN+rVV10": [0.0, 0.0, 0.0], "optB88-vdW": [0.0, 0.0, 0.0], "RPBE": [-5.8, -6.0, -6.2], "range": [5.8, 6.0, 6.2], "range_without_RPBE": [0.0, 0.0, 0.0]}}}, "in_rev-vdW-DF2": {"apart": {"Cu(P(CH3)3)(acac)*": "Cu to 3 Al; O to 1 Al; C to 1 Al; O to 2 Al", "H*": "H to 1 Al"}, "along_the_path": {"before": {"eV_against_the_top_on_the_structures_mesh": -1.78, "parting_C11–H13_Å": 1.1, "bonded": "Cu to 3 Al; O to 1 Al; C to 1 Al; O to 2 Al"}, "top": {"eV_against_the_top_on_the_structures_mesh": 0.0, "parting_C11–H13_Å": 1.7, "bonded": "Cu to 3 Al; O to 1 Al; C to 2 Al; C to 1 Al; H to 2 Al; O to 2 Al"}, "after": {"eV_against_the_top_on_the_structures_mesh": -1.08, "parting_C11–H13_Å": 3.0, "bonded": "Cu to 3 Al; O to 1 Al; C to 2 Al; C to 1 Al; H to 2 Al; O to 2 Al"}}, "at_the_top": {"bonds_to_the_slab_Å": {"Cu1–Al(s)": [2.43, 2.44, 2.63], "O7–Al(s)": [1.84], "C10–Al(s)": [2.12, 2.4], "C11–Al(s)": [2.22], "H13–Al(s)": [1.95, 2.0], "O15–Al(s)": [1.83, 1.86]}, "own_bonds_Å": {"C2–C6": 1.5, "C6–O7": 1.37, "C6–C8": 1.36, "C8–C10": 1.48, "C10–C11": 1.53, "C10–O15": 1.51, "Cu1–P20": 2.25, "C16–P20": 1.83, "P20–C21": 1.83, "P20–C25": 1.84}, "bader_charge_e": -3.71, "bader_charges_e": {"Cu1": -0.68, "C2": 0.03, "C6": 0.51, "O7": -1.32, "C8": -0.06, "C10": -0.2, "C11": -0.38, "O15": -1.42, "C16": -0.53, "P20": 1.54, "C21": -0.55, "C25": -0.52}, "work_function_eV": {"clean": 4.06, "with_it": 3.28}, "largest_move_of_a_slab_atom_Å": 0.7, "wavenumbers_cm-1": "1186i 21 44 58 69 81 95 113 125 148 159 161 172 174 197 207 211 214 234 246 252 254 264 296 325 360 416 447 487 533 575 581 645 698 708 715 718 754 771 805 820 825 859 890 931 932 936 974 986 1021 1075 1099 1151 1167 1264 1267 1287 1287 1353 1370 1392 1397 1405 1408 1412 1414 1424 1431 1594 2901 2913 2929 2937 2943 2959 3009 3015 3015 3017 3023 3029 3036 3048 3075"}}, "notes": ["Cu(CH3C(O)CHC(CH2)O)(P(CH3)3)* has no energy, as it relaxed to Cu(P(CH3)3)* + CH3C(O)CHC(CH2)O*.", "Whatever has over nine atoms other than H is in a wider cell than the rest. Each energy is taken against its own cell's clean slab."], "run_times": ["a search for a fragment's poses with the learned potential PET-MAD (138 atoms): 2,880 s on 16 vCPUs (AMD EPYC).", "a search for a step's saddles with the learned potential PET-MAD, 2 runs (138 atoms): 1,317 to 1,435 s each on 16 vCPUs (AMD EPYC).", "rev-vdW-DF2 search for a saddle and its ends in our DFT code, with the learned potential PET-MAD choosing the steps, 5 runs (138 atoms): 1,086 to 5,566 s each on 16 vCPUs (AMD EPYC, Intel Xeon).", "rev-vdW-DF2 relaxation of a slab in our DFT code (110 atoms): 31 s on 16 vCPUs (AMD EPYC).", "rev-vdW-DF2 single point on a slab in our DFT code, with a search for lower electronic states, 3 runs (110 to 138 atoms): 26 to 451 s each on 16 vCPUs (AMD EPYC).", "r²SCAN+rVV10 single point on a slab in our DFT code, with a search for lower electronic states, 2 runs (110 to 138 atoms): 165 to 283 s each on 16 vCPUs (AMD EPYC).", "optB88-vdW single point on a slab in our DFT code, with a search for lower electronic states, 2 runs (110 to 138 atoms): 61 to 216 s each on 16 vCPUs (AMD EPYC, Intel Xeon).", "RPBE single point on a slab in our DFT code, with a search for lower electronic states, 2 runs (110 to 138 atoms): 47 to 116 s each on 16 vCPUs (AMD EPYC).", "searches for saddles and their ends with a learned potential, and not DFT (138 atoms): 24 s on one shared H100.", "rev-vdW-DF2 force constants of an adsorbate by finite differences in our DFT code, 5 runs (138 atoms): 1,050 to 2,908 s each on 16 vCPUs (AMD EPYC, Intel Xeon)."]}